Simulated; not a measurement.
{"step": "CH3N* → CH2N* + H*", "face": "Ru(10-15)", "about": "Part of a network of reactions for the thermal atomic layer deposition of Ru on itself. The slab was cut from the crystal at rev-vdW-DF2's lattice (a = 2.711, c = 4.276 Å), and is 7.2 Å thick, with its lowest 50% of atoms held. It has narrow (0001) terraces, between steps of both close-packed sorts. In rev-vdW-DF2's tests of this slab with Cl, CO and an adatom, a finer k-mesh than the energies' moved an energy of adsorption by up to 0.01 eV (0.6%), a wider cell (where the site was the same) by 0.01 eV (0.6%), and more held layers by 0.13 eV (7.0%), where the percentages are of those energies' mean size.", "method": "Plane-wave PAW DFT in our DFT code. rev-vdW-DF2 made the structures and vibrations, from starts that learned potentials proposed, and r²SCAN+rVV10, optB88-vdW and RPBE are single points on those structures. optB88-vdW is close kin to rev-vdW-DF2, so their agreement shows little, and RPBE has no dispersion, so it binds large fragments too weakly. A star marks what is adsorbed. Each fragment is alone in its cell on a clean face, where a film that grows is crowded and rough. Energies are electronic, with no zero-point energy unless they say so. The slab is Ru80, with its lowest 40 atoms held, in a cell of 1.35 nm² by 22.5 Å, with a dipole correction. Its k-mesh is 2×2 shifted for structures and 3×3 for energies, which are extrapolated from a Gaussian smearing of 0.2 eV. Each energy had a search for lower electronic states. rev-vdW-DF2's also tested for a magnet, and the other methods have spin only where it found one. Wavenumbers are with the slab held still, so by the reduced mass the stretch of a bond to one of its atoms is too low, by up to about half where that atom is much the lighter. Reactants and products are each at their lowest found, and apart, from runs that aren't among those timed here. Atoms count as bonded within 1.22 times the sum of their covalent radii plus 0.1 Å, and hollows of different stacking aren't told apart.", "search": "The learned potential PET-MAD began 18 scans and 40 guesses with the bonds half made, and refined the lowest, which it also tried at 24 other places. Another learned potential climbed from 32 copies of the lowest tops. DFT tried 3 of the lowest paths, and a lower one may exist. Moves between sites and conformers are taken to be faster than the step. One calculator jumped between all these structures, which is the likely cause of any warning on its trajectory's energy.", "known_errors": ["Against 15 barriers of small molecules on Ru, Rh, Ir and NiAl, derived from measurements (three are those of functionals that match molecular beams, one of them RPBE), the mean absolute error was 0.41 eV (46% of the mean size) in rev-vdW-DF2, 0.50 (55%) in r²SCAN+rVV10, 0.35 (39%) in optB88-vdW and 0.16 (18%) in RPBE. On average rev-vdW-DF2 put the 7 from the gas 0.56 eV (77%) too low, the 5 splittings on the surface 0.29 eV (31%) too low and the 3 recombinations 0.28 eV (22%) too high. In rev-vdW-DF2, 29 differences between them of over 0.2 eV (0.87 on average) were 58% off, and 86% had the right sign. So rev-vdW-DF2 missed our pass mark (0.2 eV and 25%, with differences under 50% off and 85% right in sign). RPBE met it. Trends between faces are barely tested. No measured case had a halogen, a precursor or a large ligand, or was on Mo or a silicide.", "A random 162 steps were searched again on PET-MAD alone, about three times as hard and from another seed. In rev-vdW-DF2 its top was over 0.1 eV lower (about 14% of a typical barrier) in 24, and that much higher in 11. Only 10 of the lower ones were converged saddles that lead to the products, and those were at most 0.5 eV lower.", "As a test of the program alone, VASP made r²SCAN+rVV10 single points on the same structures for 1099 steps of smaller fragments without spin. Its barriers differed from our DFT code's by a mean 0.004 eV (0.6% of their mean size), and by at most 0.03."], "outcome": "The top is a saddle that was converged on DFT's forces, with a negative curvature along its mode. DFT relaxations from its two sides gave the structures before and after it. Those could stop at 0.05 eV/Å, so either may be a shelf and no true minimum.", "top_above_the_reactants_eV": {"rev-vdW-DF2": 0.63, "r²SCAN+rVV10": 0.55, "optB88-vdW": 0.67, "RPBE": 0.75, "range": "0.20 eV, 31% of their mean size (0.12 eV without RPBE)"}, "reaction_energy_eV": {"rev-vdW-DF2": -0.24, "r²SCAN+rVV10": -0.4, "optB88-vdW": -0.15, "RPBE": 0.13, "range": "0.53 eV, 230% of their mean size (0.25 eV without RPBE)", "signs": "differ, but only by RPBE's"}, "rates": {"about": "By transition-state theory, at kT/h over the highest in free energy of the top and the two sides, with no tunnelling, diffusion or count of equivalent paths. Where two fragments meet, a constant is per site, and is to be multiplied by both coverages. The adsorbate's atoms vibrate harmonically on a rigid slab, with imaginary modes and those under 50 cm⁻¹ raised to that, which understates the entropy of what is loosely bound.", "°C": [200, 300, 400], "forward": {"rev-vdW-DF2_zero_point_change_to_the_top_eV": -0.14, "rev-vdW-DF2_prefactor_over_the_top_at_300_°C_per_s": "2.8e+12", "log10_rate_constant_per_s": {"rev-vdW-DF2": [7.2, 8.2, 8.9], "r²SCAN+rVV10": [8.1, 8.9, 9.5], "optB88-vdW": [6.8, 7.8, 8.5], "RPBE": [6.0, 7.2, 8.0], "range": [2.1, 1.7, 1.5], "range_without_RPBE": [1.3, 1.1, 1.0]}}, "backward": {"rev-vdW-DF2_zero_point_change_to_the_top_eV": 0.06, "rev-vdW-DF2_prefactor_over_the_top_at_300_°C_per_s": "1.1e+13", "log10_rate_constant_per_s": {"rev-vdW-DF2": [3.2, 4.9, 6.2], "r²SCAN+rVV10": [2.4, 4.3, 5.6], "optB88-vdW": [3.7, 5.4, 6.5], "RPBE": [5.9, 7.2, 8.1], "range": [3.5, 2.9, 2.5], "range_without_RPBE": [1.3, 1.1, 0.9]}}}, "in_rev-vdW-DF2": {"apart": {"CH3N*": "N to 3 Ru", "CH2N*": "C to 2 Ru; N to 3 Ru", "H*": "H to 2 Ru"}, "along_the_path": {"before": {"eV_against_the_top_on_the_structures_mesh": -0.55, "parting_C1–H2_Å": 1.1, "bonded": "N to 3 Ru"}, "top": {"eV_against_the_top_on_the_structures_mesh": 0.0, "parting_C1–H2_Å": 1.51, "bonded": "C to 1 Ru; H to 1 Ru; N to 3 Ru"}, "after": {"eV_against_the_top_on_the_structures_mesh": -0.71, "parting_C1–H2_Å": 2.72, "bonded": "C to 1 Ru; H to 2 Ru; N to 3 Ru"}}, "at_the_top": {"bonds_to_the_slab_Å": {"C1–Ru(s)": [2.23], "H2–Ru(s)": [1.71], "N5–Ru(s)": [2.01, 2.03, 2.06]}, "own_bonds_Å": {"C1–H3": 1.1, "C1–H4": 1.1, "C1–N5": 1.39}, "bader_charge_e": -0.63, "bader_charges_e": {"C1": 0.34, "H2": -0.07, "H3": 0.07, "H4": 0.07, "N5": -1.03}, "work_function_eV": {"clean": 4.87, "with_it": 4.52}, "d_band_centre_of_the_bonded_atoms_when_clean_eV": -1.39, "largest_move_of_a_slab_atom_Å": 0.15, "wavenumbers_cm-1": "877i 155 263 310 418 442 491 912 1101 1117 1163 1422 1747 2962 3042", "structure_Å": "C1 0.00 0.00 1.90; H2 -0.64 -1.31 1.51; H3 0.93 -0.45 2.26; H4 -0.71 0.28 2.68; N5 0.13 0.90 0.85; Ru(s) -0.81 -0.68 -0.07; Ru(s) 1.27 0.99 -0.83; Ru(s) -1.11 2.17 -0.10"}}, "run_times": ["a search for a fragment's poses with the learned potential PET-MAD (85 atoms): 217 s on 16 vCPUs (AMD EPYC).", "a search for a step's saddles with the learned potential PET-MAD (85 atoms): 749 s on 16 vCPUs (Intel Xeon).", "rev-vdW-DF2 search for a saddle and its ends in our DFT code, with the learned potential PET-MAD choosing the steps (85 atoms): 1,045 s on 16 vCPUs (AMD EPYC).", "rev-vdW-DF2 relaxation of a slab in our DFT code (80 atoms): 45 s on 16 vCPUs (AMD EPYC).", "rev-vdW-DF2 single point on a slab in our DFT code, with a search for lower electronic states, 3 runs (80 to 85 atoms): 29 to 408 s each on 16 vCPUs (AMD EPYC).", "r²SCAN+rVV10 single point on a slab in our DFT code, with a search for lower electronic states, 2 runs (80 to 85 atoms): 156 to 310 s each on 16 vCPUs (AMD EPYC, Intel Xeon).", "optB88-vdW single point on a slab in our DFT code, with a search for lower electronic states, 2 runs (80 to 85 atoms): 54 to 86 s each on 16 vCPUs (AMD EPYC, Intel Xeon).", "RPBE single point on a slab in our DFT code, with a search for lower electronic states, 2 runs (80 to 85 atoms): 37 to 78 s each on 16 vCPUs (AMD EPYC, Intel Xeon).", "searches for saddles and their ends with a learned potential, and not DFT (85 atoms): 22 s on one shared H100.", "rev-vdW-DF2 force constants of an adsorbate by finite differences in our DFT code (85 atoms): 578 s on 16 vCPUs (AMD EPYC)."]}